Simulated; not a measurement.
{"material": "amorphous Si₄₃Ca₃₉Al₁₈ oxide", "family": "silicate glasses and oxynitrides", "design": {"base": "Si", "second": "Al", "second_percent": 18, "third": "Ca", "third_percent": 39, "fourth": null, "fourth_percent": 0, "nitrogen": 0}, "nominal_atomic_percent": {"Al": 7.14, "Ca": 15.48, "O": 60.32, "Si": 17.06}, "method": "One cell of this glass, which learned potentials quenched from the melt and DFT then relaxed. One cell's values scatter about the glass's. Springs kept the hot anions from pairing. So fast a quench leaves more disorder than a real glass has, and the composition may really crystallise or unmix. VASP then calculated the cells in r²SCAN+rVV10 at one k-point, without spin. A cell counts as relaxed if no force is over 0.15 eV/Å. A learned potential proposes how the ions follow a strain or a field, and directions in which it slides are pinned. That can leave one cell's modulus a fifth too high. The moduli are Voigt's averages, an upper bound. Neighbours are counted within 1.32 times the cation's usual distance to its three nearest anions, and their means are over the cations. The mean bond length averages each kind of bond's median. The formation energy is from the elements' crystals and molecules, whose runs had their own cutoff and k-meshes, with no correction. The electrons' responses are plain r²SCAN's. The spectrum is of independent electrons on a finer mesh, with the empty bands raised by HSE06's shift. Tauc's line is fitted where α is 30,000 to 200,000 per cm, and no gap is given where it ends well below the cells' lowest transitions. The index is at 633 nm, from ε∞ in a finite field, with that spectrum's dispersion.", "check_against_measurements": {"summary": "Against measurements on dense films and bulk glasses of oxides and oxynitrides, this method's mean error, and its root-mean-square error in a change, were: density 1% low and 5% (45 cases); Young's modulus 18% low and 21% (29 cases); index 1% high and 3% (34 cases); dielectric constant κ 3% low and 37% (76 cases); Tauc gap 13% low and 23% (31 cases, and 1 with no value). Over amorphous materials of all sorts, they were 1% high and 2% for 50 bond lengths, and 1% high and 13% for 53 coordination numbers. No formation energy or thermal conductivity was compared.", "properties": {"density": {"bar": "met", "least_change_taken_as_resolved": "12%"}, "Young's modulus": {"bar": "missed, with an error in a change of 21% (23% among films), against a bar of 11% and 64% for predicting no change", "least_change_taken_as_resolved": "26%"}, "refractive index": {"bar": "missed, with an error in a change of 4.1% among films, against a bar of 3.5% and 19% for predicting no change", "least_change_taken_as_resolved": "7%"}, "dielectric constant κ": {"bar": "missed, with an error in a change of 37% (45% among films), against a bar of 15% and 90% for predicting no change", "least_change_taken_as_resolved": "45%"}, "Tauc gap": {"bar": "missed, with an error in a change of 23%, against a bar of 9% and 39% for predicting no change", "least_change_taken_as_resolved": "26%"}, "mean bond length": {"bar": "missed, with an error in a change of 2.7% among films, against a bar of 2% and 22% for predicting no change", "least_change_taken_as_resolved": "4%"}, "mean coordination number": {"bar": "missed, with an error in a change of 13% (15% among films), against a bar of 10% and 69% for predicting no change", "least_change_taken_as_resolved": "17%"}}}, "atoms_in_the_cell": {"Al": 8, "Ca": 16, "O": 62, "Si": 17}, "density_g_per_cm3": 2.85, "youngs_modulus_gpa": 79.906, "mean_coordination": 4.878, "mean_bond_length_angstrom": 2.03, "formation_energy_ev_per_atom": -3.256, "static_dielectric_constant": 8.226, "refractive_index": 1.638, "tauc_gap_ev": 6.426, "bulk_modulus_gpa": 65.136, "shear_modulus_gpa": 30.839, "electronic_dielectric_constant": 2.642, "hse06_gap_between_levels_at_gamma_ev": 5.555, "failures": [], "structure_from_the_learned_potential": {"cubic_cell_side_angstrom": 11.092, "positions_angstrom": {"Al": [[3.507, 10.548, 1.172], [6.059, 4.234, 7.168], [2.075, 3.229, 6.308], [6.882, 7.653, 1.653], [9.932, 0.234, 9.041], [9.673, 7.234, 0.481], [4.616, 8.213, 10.573], [8.306, 6.598, 6.432]], "Ca": [[8.877, 10.111, 2.28], [5.826, 10.377, 8.698], [5.712, 6.515, 4.866], [1.58, 9.275, 10.027], [7.941, 9.811, 5.471], [6.824, 2.692, 10.264], [6.803, 6.326, 9.386], [0.628, 9.025, 6.795], [1.137, 6.216, 8.331], [1.541, 4.857, 2.892], [8.711, 5.418, 3.173], [9.988, 3.566, 7.853], [3.829, 0.074, 5.302], [1.169, 3.074, 10.958], [2.703, 7.604, 4.599], [6.448, 1.682, 2.668]], "O": [[6.154, 3.482, 1.26], [6.684, 9.249, 2.424], [0.697, 2.394, 8.705], [7.927, 3.243, 3.735], [10.211, 0.988, 1.997], [8.634, 7.833, 1.718], [3.368, 2.965, 9.97], [1.855, 5.073, 0.727], [0.625, 4.192, 6.416], [9.831, 3.022, 0.262], [3.255, 1.09, 0.572], [1.658, 7.252, 2.652], [10.781, 5.332, 4.106], [10.813, 4.791, 9.667], [4.813, 2.02, 4.267], [5.318, 4.449, 8.81], [2.619, 0.575, 9.169], [4.388, 10.553, 2.676], [1.041, 2.799, 2.157], [3.14, 3.915, 7.481], [10.38, 2.351, 4.16], [6.996, 5.694, 7.139], [4.171, 7.332, 6.338], [1.877, 9.623, 4.94], [8.781, 2.119, 6.073], [8.515, 8.039, 7.437], [10.454, 0.603, 10.647], [6.804, 2.733, 7.61], [5.018, 8.024, 8.83], [4.648, 7.936, 3.405], [6.545, 5.986, 2.295], [8.875, 1.557, 8.546], [2.01, 9.644, 1.249], [0.111, 8.088, 0.552], [4.273, 9.875, 10.819], [8.957, 9.899, 9.147], [0.031, 9.344, 2.873], [2.416, 8.209, 8.166], [4.496, 5.403, 0.646], [4.541, 4.555, 3.156], [5.242, 1.183, 9.705], [1.07, 0.551, 3.668], [7.977, 1.089, 0.68], [0.933, 6.776, 6.024], [8.198, 0.618, 3.924], [9.721, 5.592, 6.595], [0.365, 10.957, 8.145], [6.119, 7.631, 0.103], [2.984, 5.443, 9.542], [3.079, 7.463, 11.014], [8.824, 7.387, 10.021], [5.761, 9.948, 4.795], [5.245, 4.298, 5.622], [2.765, 3.675, 4.755], [10.364, 10.076, 5.202], [2.068, 1.468, 6.648], [4.2, 9.915, 7.223], [7.89, 7.071, 4.829], [9.629, 5.517, 0.874], [7.2, 0.106, 7.071], [10.919, 8.125, 8.696], [8.192, 4.478, 9.865]], "Si": [[0.212, 1.743, 2.979], [11.067, 5.517, 5.657], [5.339, 9.393, 3.356], [9.33, 8.364, 8.824], [3.725, 1.348, 10.145], [3.045, 5.861, 0.07], [0.535, 10.193, 4.211], [3.937, 8.351, 7.565], [1.453, 1.115, 8.129], [7.823, 1.545, 7.267], [5.478, 4.817, 1.808], [1.039, 8.483, 1.858], [8.787, 2.069, 4.417], [3.739, 4.148, 8.916], [9.532, 1.446, 0.58], [4.375, 3.532, 4.468], [9.579, 4.528, 10.679]]}}, "structure_relaxed_by_dft": {"cubic_cell_side_angstrom": 11.068, "positions_angstrom": {"Al": [[3.49, 10.54, 1.179], [6.04, 4.228, 7.141], [2.064, 3.215, 6.286], [6.862, 7.633, 1.664], [9.911, 0.234, 9.022], [9.647, 7.212, 0.49], [4.606, 8.206, 10.555], [8.286, 6.596, 6.413]], "Ca": [[8.849, 10.087, 2.282], [5.849, 10.339, 8.695], [5.711, 6.507, 4.863], [1.561, 9.269, 9.998], [7.92, 9.768, 5.464], [6.819, 2.677, 10.245], [6.775, 6.309, 9.367], [0.618, 8.992, 6.778], [1.121, 6.213, 8.328], [1.547, 4.85, 2.875], [8.704, 5.42, 3.167], [9.964, 3.567, 7.839], [3.827, 0.077, 5.3], [1.178, 3.064, 10.932], [2.7, 7.564, 4.596], [6.435, 1.66, 2.658]], "O": [[6.132, 3.454, 1.249], [6.672, 9.234, 2.427], [0.687, 2.387, 8.68], [7.914, 3.246, 3.713], [10.19, 0.984, 2.003], [8.614, 7.804, 1.734], [3.365, 2.959, 9.94], [1.843, 5.068, 0.716], [0.62, 4.182, 6.41], [9.81, 3.004, 0.253], [3.244, 1.103, 0.573], [1.663, 7.24, 2.646], [10.761, 5.321, 4.091], [10.796, 4.786, 9.647], [4.796, 2.011, 4.243], [5.314, 4.451, 8.789], [2.611, 0.568, 9.147], [4.371, 10.533, 2.683], [1.043, 2.798, 2.146], [3.155, 3.883, 7.445], [10.37, 2.347, 4.163], [6.972, 5.691, 7.105], [4.174, 7.326, 6.322], [1.879, 9.584, 4.933], [8.766, 2.133, 6.066], [8.476, 8.025, 7.431], [10.455, 0.584, 10.627], [6.768, 2.722, 7.585], [5.009, 8.005, 8.817], [4.64, 7.906, 3.391], [6.531, 5.96, 2.287], [8.849, 1.56, 8.539], [1.996, 9.636, 1.245], [0.106, 8.068, 0.549], [4.275, 9.871, 10.809], [8.923, 9.883, 9.14], [0.022, 9.317, 2.875], [2.408, 8.208, 8.146], [4.492, 5.388, 0.619], [4.508, 4.543, 3.126], [5.24, 1.177, 9.673], [1.082, 0.548, 3.665], [7.963, 1.064, 0.676], [0.94, 6.764, 6.014], [8.181, 0.62, 3.924], [9.698, 5.591, 6.583], [0.36, 10.921, 8.121], [6.104, 7.618, 0.112], [2.972, 5.436, 9.506], [3.063, 7.459, 10.985], [8.789, 7.365, 10.013], [5.744, 9.914, 4.799], [5.236, 4.294, 5.589], [2.748, 3.677, 4.736], [10.343, 10.06, 5.205], [2.062, 1.455, 6.621], [4.214, 9.909, 7.22], [7.883, 7.088, 4.811], [9.611, 5.496, 0.883], [7.194, 0.098, 7.053], [10.885, 8.106, 8.681], [8.169, 4.469, 9.841]], "Si": [[0.221, 1.74, 2.977], [11.046, 5.507, 5.644], [5.324, 9.371, 3.355], [9.294, 8.346, 8.816], [3.722, 1.341, 10.118], [3.035, 5.855, 0.059], [0.538, 10.169, 4.208], [3.933, 8.343, 7.552], [1.446, 1.106, 8.104], [7.805, 1.544, 7.251], [5.462, 4.798, 1.79], [1.033, 8.469, 1.852], [8.773, 2.074, 4.41], [3.734, 4.142, 8.886], [9.521, 1.428, 0.578], [4.357, 3.526, 4.443], [9.559, 4.514, 10.657]]}}, "run_times": ["melt and quench on the learned potential PET-MAD-S 1.6 (with VASP's single points, to correct its pressure), 6 runs (96 to 103 atoms): 4,300 to 9,595 s each on 4 vCPUs (AMD EPYC, Intel Xeon).", "r²SCAN+rVV10 relaxation in VASP, 6 runs (96 to 103 atoms): 261 to 1,054 s each on 16 vCPUs (AMD EPYC, Intel Xeon).", "r²SCAN response to a field in VASP, 4 runs (96 to 103 atoms): 1,079 to 2,800 s each on 16 vCPUs (AMD EPYC, Intel Xeon).", "r²SCAN+rVV10 force constants in VASP, 4 runs (96 to 103 atoms): 420 to 845 s each on 16 vCPUs (AMD EPYC, Intel Xeon).", "r²SCAN+rVV10 elastic constants in VASP, 6 runs (96 to 103 atoms): 762 to 1,144 s each on 16 vCPUs (AMD EPYC, Intel Xeon).", "HSE06 levels in VASP, 4 runs (96 to 103 atoms): 206 to 269 s each on 16 vCPUs (AMD EPYC, Intel Xeon).", "r²SCAN optical spectrum in VASP, 4 runs (96 to 103 atoms): 555 to 1,009 s each on 16 vCPUs (AMD EPYC, Intel Xeon)."]}